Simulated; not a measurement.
{"formula": "BiPO4", "space_group": "P2_1/c", "property": "Seebeck coefficient against doping and temperature", "of": {"carriers": "electrons"}, "method": {"name": "Boltzmann equation at a constant relaxation time, on r²SCAN's bands with spin–orbit coupling", "program": "The DFT code and BoltzTraP2 26.3.1", "known_error": "In our only tests with gaps over 1 eV in r²SCAN, on three oxides and TiCoSb, whose gaps reach 2.2 eV, it fell short of all 14 measured coefficients, typically by a third."}, "notes": ["BoltzTraP2 interpolated the bands from 192 k-points that symmetry leaves distinct, and misses further points near the edges by about 2 meV.", "Each mass is that of one parabolic band with as many electrons and the same conductivity or Seebeck coefficient.", "The values without an axis are for grains of all orientations side by side. In so low a symmetry the axes are the conductivity's principal ones, which are found anew at each doping and temperature.", "While one sign of carrier conducts, the coefficient depends on how the relaxation time changes with energy, and not on its length. The second set of values has scattering in proportion to the density of states, which in doped crystals missed measurements by more, nearly always falling short, and sometimes had the wrong sign.", "The highest power factor is sought among the dopings of 10¹⁷ to 10²¹ per cm³ that give the coefficient the carriers' own sign, and leave the Fermi level within 0.5 eV of the gap.", "Doping only moves the Fermi level in the static crystal's bands, which is crude at 10²¹ per cm³. Phonon drag and polarons are left out, and whether the crystal can be so doped or so heated isn't calculated.", "The remaining notes are on the crystal's structure and ground state.", "With spin–orbit coupling a gap in r²SCAN is usually too narrow, so it needn't be nearer the real one than the gap without."], "values": {"net_doping_per_cm3": [1e+18, 1e+19, 1e+20, 1e+21], "seebeck_coefficient_microvolt_per_K": {"300 K": [-590, -393, -205, -70], "600 K": [-690, -492, -297, -122], "900 K": [-743, -545, -348, -160]}, "seebeck_coefficient_with_scattering_by_density_of_states_microvolt_per_K": {"300 K": [-527, -330, -142, 0], "600 K": [-620, -421, -226, -51], "900 K": [-678, -479, -282, -96]}, "seebeck_coefficient_by_axis_microvolt_per_K": {"best conducting": {"300 K": [-600, -403, -215, -75], "600 K": [-697, -499, -303, -124], "900 K": [-745, -547, -349, -158]}, "second": {"300 K": [-573, -376, -188, -59], "600 K": [-677, -479, -285, -117], "900 K": [-739, -541, -344, -162]}, "third": {"300 K": [-582, -384, -195, -58], "600 K": [-681, -483, -288, -118], "900 K": [-742, -544, -347, -163]}}, "conductivity_over_relaxation_time_1e18_per_ohm_m_s": {"300 K": [0.019, 0.19, 1.8, 12], "600 K": [0.012, 0.12, 1.2, 8.9], "900 K": [0.0086, 0.085, 0.83, 6.8]}, "conductivity_over_relaxation_time_by_axis_1e18_per_ohm_m_s": {"best conducting": {"300 K": [0.032, 0.32, 3.1, 23], "600 K": [0.023, 0.23, 2.2, 17], "900 K": [0.016, 0.16, 1.6, 13]}, "second": {"300 K": [0.014, 0.14, 1.2, 6.9], "600 K": [0.0081, 0.081, 0.77, 5.3], "900 K": [0.0054, 0.053, 0.52, 4.1]}, "third": {"300 K": [0.01, 0.1, 0.95, 5.3], "600 K": [0.0063, 0.063, 0.6, 4.2], "900 K": [0.0042, 0.042, 0.41, 3.3]}}, "fermi_level_above_the_conduction_band_bottom_eV": {"300 K": [-0.12, -0.06, 0.01, 0.12], "600 K": [-0.3, -0.18, -0.06, 0.09], "900 K": [-0.51, -0.33, -0.15, 0.04]}, "conductivity_mass_in_electron_masses": {"300 K": [1.5, 1.5, 1.6, 2.4], "600 K": [2.3, 2.3, 2.4, 3.2], "900 K": [3.3, 3.3, 3.4, 4.1]}, "seebeck_mass_in_electron_masses": {"300 K": [2.1, 2.1, 2.2, 2.4], "600 K": [2.3, 2.3, 2.3, 2.3], "900 K": [2.3, 2.3, 2.3, 2.2]}, "highest_power_factor_over_relaxation_time_1e10_W_per_m_K2_s": {"300 K": 8.0, "600 K": 15, "900 K": 18}, "doping_at_that_power_factor_per_cm3": {"300 K": 2e+20, "600 K": 5e+20, "900 K": 7e+20}, "seebeck_coefficient_at_that_power_factor_microvolt_per_K": {"300 K": -146, "600 K": -176, "900 K": -186}, "gap_of_these_bands_eV": 3.74}, "structure": {"cell": {"a": 6.486, "b": 6.966, "c": 8.172, "beta": 126.43}, "sites": [["Bi", "4e", 0.1979, 0.1429, 0.2858], ["P", "4e", 0.315, 0.6623, 0.2018], ["O", "4e", 0.1418, 0.6577, 0.6233], ["O", "4e", 0.1814, 0.5067, 0.2393], ["O", "4e", 0.3542, 0.6014, 0.0376], ["O", "4e", 0.4072, 0.2042, 0.1155]], "relaxed_in": "r²SCAN", "starting_structure": "a calculated one from the Materials Project"}, "ground_state": {"method": "r²SCAN", "program": "dft", "energy_above_hull_meV_per_atom": 0, "magnetic_order": "none"}, "notes_on_the_results": {"notes": ["The bands have a gap of 3.74 eV, against a gap of 4.44 eV without spin–orbit coupling.", "Within 0.3 eV of their bottom, the conduction bands have minima at a point near k = (0.5, 0.35, 0) (2 valleys) and at the zone-boundary point k = (0.5, 0, 0) (one valley, 0.26 eV higher). Here k is in the reciprocal axes of the conventional cell. Valleys with a barrier of under 15 meV between them count as one.", "The remaining notes are on the crystal's structure and ground state.", "Without spin–orbit coupling, a wide gap in r²SCAN of an oxide of Bi is typically within about 10% of the measured edge of absorption."]}, "run_times": {"this_property": ["r²SCAN+SOC single point with band energies, 3 runs (24 atoms, 36 k-points): from 23 s (bands at 13 k-points) to 2.1 min (bands at 165 k-points) on 16 vCPUs (Intel Xeon), summing to 3.3 min.", "BoltzTraP2, band interpolation and Boltzmann transport (24 atoms, 16 bands, 192 irreducible k-points): 6 s on 4 vCPUs (AMD EPYC).", "BoltzTraP2, band interpolation and search for valleys (24 atoms, 16 bands, 192 irreducible k-points): 3 s on 4 vCPUs (AMD EPYC).", "Together these used 53 vCPU-minutes."]}}